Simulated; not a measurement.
{"formula": "BaCa3Rh", "space_group": "Pmma", "property": "plasma frequency and Fermi velocity", "method": {"name": "r²SCAN", "program": "The DFT code and BoltzTraP2 26.3.1", "known_error": "In our tests on 28 metals, its plasma frequencies missed the measured ones by 13% in the median and were mostly too high, most of all in the magnets Fe and FeSn, at 1.7 and 2.6 times the measured."}, "notes": ["BoltzTraP2 interpolated the bands from 250 irreducible k-points. The sums over the Fermi surface are at 300 K, without spin–orbit coupling. The plasma frequency is Drude's, unscreened. All electrons are taken to have one mean free path λ, which isn't calculated. Correlations that make electrons heavier are left out.", "These are the figures of the magnetic order that is given, and can change much with that order.", "The remaining notes are on the crystal's structure and ground state.", "r²SCAN can give a metal moments that are too large, or that the real one lacks, and can choose the wrong order."], "values": {"plasma_frequency_eV": 2.08, "rms_fermi_velocity_1e5_m_per_s": 3.52, "resistivity_times_mean_free_path_1e-16_ohm_m2": 43.4, "lowest_plasma_frequency_eV": 1.61, "highest_plasma_frequency_eV": 2.7, "resistivity_times_mean_free_path_along_best_axis_1e-16_ohm_m2": 27.1, "resistivity_times_mean_free_path_along_worst_axis_1e-16_ohm_m2": 63.6, "spin_polarisation_of_current_percent": -14}, "structure": {"cell": {"a": 6.469, "b": 8.379, "c": 7.082}, "sites": [["Ba", "2e", 0.25, 0, 0.3012], ["Ca", "2f", 0.25, 0.5, 0.3224], ["Ca", "4k", 0.25, 0.2725, 0.8294], ["Rh", "2b", 0, 0.5, 0]], "relaxed_in": "r²SCAN", "starting_structure": "a calculated one from the Alexandria database"}, "ground_state": {"method": "r²SCAN", "program": "dft", "energy_above_hull_meV_per_atom": 17, "magnetic_order": "ferromagnetic"}, "notes_on_the_results": {"notes": ["The plasma frequency is 2.70 eV along a, 1.77 along c and 1.61 along b, with a root mean square of 2.08.", "The resistivity times λ is 27.1 × 10⁻¹⁶ Ω m² along a, 60.7 along c and 63.6 along b, with a harmonic mean of 43.4.", "The mean plasma frequency is 1.36 eV for the majority spin and 1.57 eV for the minority spin, which add in squares. In these sums the two spins have 0.29 and 0.22 states per eV and atom, with root-mean-square velocities of 3.05 and 4.06 × 10⁵ m/s. With one relaxation time, the current's spin polarisation is 14%, in favour of the minority spin."]}, "run_times": {"this_property": ["r²SCAN single point with band energies, 5 runs (10 atoms, 240 k-points, spin-polarised): from 42 s (bands at 108 k-points) to 2.7 min (bands at 320 k-points) on 16 vCPUs (Intel Xeon), summing to 7.6 min.", "BoltzTraP2, band interpolation and Boltzmann transport, 3 runs (10 atoms): from 3 s (12 bands, 45 irreducible k-points) to 4 s (13 bands, 250 irreducible k-points) on 4 vCPUs (AMD EPYC), summing to 11 s.", "Together these used 2.0 vCPU-hours."]}}